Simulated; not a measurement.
{"formula": "YCd4O(BO3)3", "space_group": "Cm", "property": "relaxed structure and ground state", "method": {"name": "LAK", "program": "VASP 6.6.1", "in_general": "The crystal is relaxed with density functional theory in VASP, a plane-wave PAW code, using LAK, a meta-GGA functional, with spin. DFT starts from a learned potential's guess (PET-MAD or PET-OMat) where that lies near the starting structure, and from the starting structure too where the guess goes far. A few collinear magnetic orders are tried wherever a moment survives, and the relaxation keeps the starting symmetry unless such an order lowers it. All this is at 0 K, for perfectly ordered crystals, without zero-point energy, spin–orbit coupling, a Hubbard U or long-range dispersion forces. VASP gives the energies, forces and stresses, and our own optimiser moves the atoms and the cell, with the stress corrected for the finite cutoff."}, "structure": {"cell": {"a": 8.005, "b": 15.911, "c": 3.525, "beta": 100.27}, "sites": [["Y", "2a", 0.0023, 0, 0.0011], ["Cd", "4b", 0.141, 0.388, 0.3319], ["Cd", "4b", 0.2618, 0.1832, 0.6403], ["B", "2a", 0.3707, 0, 0.7046], ["B", "4b", 0.4501, 0.3036, 0.0852], ["O", "2a", 0.1969, 0, 0.5918], ["O", "2a", 0.8261, 0, 0.4256], ["O", "4b", 0.0858, 0.1421, 0.0746], ["O", "4b", 0.2906, 0.3239, 0.8886], ["O", "4b", 0.4566, 0.0755, 0.7606], ["O", "4b", 0.473, 0.2315, 0.301]], "relaxed_in": "LAK", "starting_structure": "a measured one from the Crystallography Open Database", "before_relaxation": {"space_group": "Cm", "cell": {"a": 7.963, "b": 15.793, "c": 3.471, "beta": 100.09}, "sites": [["Y", "2a", 0, 0, 0], ["Cd", "4b", 0.1462, 0.388, 0.3361], ["Cd", "4b", 0.2625, 0.1785, 0.6401], ["B", "2a", 0.374, 0, 0.7052], ["B", "4b", 0.449, 0.302, 0.0752], ["O", "2a", 0.2026, 0, 0.5902], ["O", "2a", 0.8226, 0, 0.4242], ["O", "4b", 0.0844, 0.1422, 0.0782], ["O", "4b", 0.2881, 0.3209, 0.8862], ["O", "4b", 0.4615, 0.0763, 0.7642], ["O", "4b", 0.4723, 0.2302, 0.3012]]}}, "values": {"volume_Å3_per_atom": 12.27, "density_g_per_cm3": 5.5, "formation_energy_eV_per_atom": -2.309, "band_gap_eV": 2.69, "least_direct_gap_eV": 2.8, "magnetic_order": "none"}, "measured": ["Measured at an unlisted temperature: a = 7.963 Å, b = 15.793 Å, c = 3.471 Å and β = 100.09° (Zou et al., Journal of Materials Chemistry, 2012; COD 7208620). The relaxed volume is 2.8% larger. In the measured cell, the relaxed fractional coordinates put every atom within 0.08 Å of its measured place."], "notes_on_the_results": {"notes": ["Relaxed YCd₄O(BO₃)₃: space group Cm, 18 atoms in the primitive cell, 12.27 Å³ per atom, 5.50 g/cm³", "Neighbours: Y has 6 O at 2.23 to 2.37 Å [YO₆ octahedron, angles 77 to 104°]. Cd1 has 6 O at 2.30 to 2.37 Å [CdO₆ octahedron, angles 79 to 103°]. Cd2 has 7 O (5 at 2.30 to 2.40 and 2 at 2.73 to 2.76 Å) [1 more O at 2.96 Å]. B1 and B2 have 3 O at 1.37 to 1.39 Å. O1 has 1 B at 1.38 Å and 2 Y at 2.30 and 2.37 Å. O2 has 2 Y at 2.23 and 2.25 Å and 2 Cd at 2.30 Å. O3 has 1 B at 1.39 Å, 2 Cd at 2.32 and 2.35 Å and 1 Y at 2.36 Å. O4 and O5 have 1 B at 1.38 Å and 3 Cd at 2.30 to 2.40 Å. O6 has 1 B at 1.37 Å and 4 Cd (2 at 2.32 to 2.37 and 2 at 2.73 to 2.76 Å). The shortest Cd–B distance is 2.75 Å, Cd–Cd 3.52 Å, Y–Y 3.53 Å and Y–Cd 3.76 Å.", "Formation energy: −2.309 eV per atom, from hcp Y (space group P6_3/mmc, ferromagnetic in LAK, unlike the real metal), hcp Cd (space group P6_3/mmc), α-rhombohedral B (space group R-3m) and O₂ molecules.", "Magnetism: no moments survive from a start with parallel spins.", "Band gap (LAK): 2.69 eV, indirect, from the zone-boundary point k = (0, 1, 0) to Γ. The least direct gap is 2.80 eV, at Γ. Here k is in the reciprocal axes of the conventional cell."]}, "run_times": {"this_calculation": ["VASP, LAK single point (18 atoms, 24 k-points, spin-polarised, light settings): 4.2 min on 4 vCPUs (Intel Xeon).", "VASP, LAK single point (18 atoms, 84 k-points): 2.0 min on 16 vCPUs (AMD EPYC).", "The learned potential PET-OMat, finite-difference Hessian to precondition DFT's relaxation (18 atoms): 11 s on 4 vCPUs (Intel Xeon).", "VASP, LAK relaxation (18 atoms, 24 k-points, 4 steps): 4.7 min on 16 vCPUs (AMD EPYC).", "VASP, LAK single point with band energies (18 atoms, 48 k-points, bands at 132 k-points): 10 min on 16 vCPUs (AMD EPYC).", "Together these used 4.8 vCPU-hours."]}}